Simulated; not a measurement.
{"material": "amorphous SiO₂/largely crystalline HfO₂ with an oxide layer of 75% B and 25% La", "family": "dipole layers between amorphous silica and largely crystalline hafnia", "design": {"dopant": "B", "codopant": "La", "share": 25}, "added_cations_1e14_per_cm2": {"B": 5.44, "La": 1.81}, "method": "Learned potentials made this structure. NEP89 quenched the two films, and PET-MAD relaxed them, and then, with every mass set to 25 u, melted the middle of the stack at 5000 K, held it at 3200 K for 4.5 ps, cooled it to 1400 K in 9 ps and then to 100 K, and relaxed it. r²SCAN at 500 eV (PAW, Γ point, dipole correction) then relaxed it for up to 12 steps, towards 0.12 eV/Å. Atoms tagged 0 stayed where the potentials put them, and those tagged 2 moved as one body. The undoped stacks' and crystalline oxides' values were calculated beforehand in the DFT code, with the same PAW files. A threshold shift is the vacuum step of a blank, which is the same stack with a layer of HfO₂, less this stack's.", "check_against_measurements": "This method missed its check: for six elements, differences between mean shifts were 0.32 V off, where 0.25 was allowed and predicting no change gives 0.44. That supports a large change's direction, and not its size. The other quantities are unchecked.", "limits": "There is no silicon channel, gate metal or fixed charge, and the layer was put at the interface by hand. The potentials have no explicit long-range electrostatics. PET-MAD's energies favour large dipoles more than r²SCAN's do, so it probably exaggerates differences between layers. The slab's free faces can set its gap. The melt's height is fixed by an assumed volume for each oxide, which the added thickness mostly repeats.", "note": "This is one small glass. Its step scatters from glass to glass by 0.6 to 1.2 V, depending on the layer, so only the mean of many is a prediction. A state's shares are as the DFT code divides it among the atoms, and another division would give other shares.", "zero_of_the_shifts": "The blank only adds HfO₂ to HfO₂, which should shift nothing, yet its vacuum step lies 0.26 ± 0.05 V from that of the stack with no layer, for an unknown cause. So the zero of these shifts is unsure by about that much, and those from the blank were mostly more negative than the measured ones.", "threshold_shift_of_all_cells_V": {"mean": -0.348, "standard_error": 0.078, "cells": 126, "mean_from_the_stack_with_no_layer": -0.085}, "r2SCAN": {"vacuum_step_hafnia_less_silica_eV": -2.245, "slab_gap_eV": 3.788, "highest_filled_state_shares": {"O": 0.95, "Si": 0.03, "Hf": 0.0, "B": 0.0, "La": 0.01}, "lowest_empty_state_shares": {"O": 0.41, "Si": 0.0, "Hf": 0.58, "B": 0.01, "La": 0.0}, "threshold_shift_V": 0.955, "largest_force_left_eV_per_angstrom": 0.981, "dopants": {"B": {"effective_coordination_number": 2.95, "oxygen_bond_angstrom": 1.368, "share_of_its_oxygens_on_Si": 0.29, "share_of_its_oxygens_on_Hf": 0.43}, "La": {"effective_coordination_number": 5.02, "oxygen_bond_angstrom": 2.384, "share_of_its_oxygens_on_Si": 0.58, "share_of_its_oxygens_on_Hf": 0.42}}, "Si_O_Si_bridges": 44, "oxygens_on_one_Si": 8, "O_O_bonds": 0}, "structure_from_the_learned_potentials": {"cell_angstrom": [10.5, 10.5, 29.0], "elements": "O Si O Si O O O Si Si Si Si O O O O O O O Si O O O O O O O O Si Si O O O Si Si Si Si O O O O O Si O Si Si O O Si O O O Si Si Si O O Si O O O O O O O O O O Si Si O O Si O O O Hf Hf O O O O Hf Hf O O Hf O O O Hf Hf O Hf O O O O O O Hf Hf Hf O Hf Hf O O O O O O O O O Hf Hf Hf O O O O Hf Hf O O O Hf O O Hf O Hf Hf O Hf O O O O Hf O O O O B O B O B O O O O B O B La O O O B O O La", "tags": "00011100100010000111001100100010110000110000111000011111110011111011111012211122112222122111112111222211121111111112222122222211112121212212222211111111111111111111", "positions_angstrom": [[5.39, 8.342, 5.871], [2.246, 3.444, 5.954], [2.34, 6.485, 7.939], [2.301, 9.081, 11.4], [9.066, 4.751, 10.728], [5.909, 9.041, 12.942], [1.194, 2.421, 5.237], [0.856, 8.887, 6.453], [7.541, 4.422, 10.15], [4.861, 2.137, 6.569], [2.404, 6.354, 6.31], [0.125, 1.775, 7.562], [9.762, 9.123, 10.224], [1.341, 10.381, 6.016], [5.27, 7.155, 8.186], [6.27, 3.005, 6.581], [5.158, 4.375, 8.429], [3.998, 2.545, 10.538], [2.674, 1.651, 10.946], [9.295, 5.152, 13.442], [3.773, 2.955, 5.662], [7.704, 4.504, 8.465], [0.281, 4.382, 15.125], [4.876, 6.616, 12.652], [3.962, 6.274, 5.941], [1.108, 8.76, 8.05], [2.443, 8.049, 10.161], [6.443, 4.4, 7.434], [5.823, 9.786, 6.484], [7.312, 9.922, 5.895], [7.717, 0.213, 10.497], [1.628, 7.661, 5.714], [8.147, 6.0, 12.551], [8.237, 0.723, 11.984], [0.986, 2.712, 8.542], [5.941, 8.342, 9.042], [6.418, 5.698, 6.442], [5.719, 9.681, 8.113], [2.802, 0.018, 10.884], [0.876, 8.831, 12.146], [4.353, 1.982, 8.12], [0.433, 1.247, 6.058], [5.031, 0.62, 6.011], [8.786, 10.09, 6.448], [9.786, 8.723, 11.807], [5.23, 8.322, 10.507], [3.413, 8.662, 12.522], [1.553, 7.498, 8.952], [9.752, 8.802, 6.185], [9.444, 0.815, 5.596], [1.853, 4.984, 5.619], [5.542, 6.204, 14.103], [0.122, 5.086, 10.272], [4.902, 8.118, 12.076], [9.015, 9.9, 12.611], [2.219, 2.032, 12.414], [6.278, 10.293, 13.885], [6.47, 3.126, 10.158], [0.121, 3.906, 9.189], [8.699, 10.322, 8.063], [7.531, 8.292, 9.276], [7.03, 5.435, 11.394], [7.131, 6.299, 13.796], [0.355, 6.559, 9.58], [1.58, 1.89, 9.771], [2.088, 3.343, 7.553], [1.03, 4.806, 11.536], [8.425, 9.649, 9.491], [4.992, 2.975, 9.343], [9.149, 2.005, 11.991], [6.947, 0.933, 12.986], [5.295, 6.881, 6.584], [3.367, 5.542, 18.403], [7.766, 0.567, 23.759], [7.438, 9.317, 21.946], [4.898, 5.993, 19.618], [7.459, 0.596, 18.629], [8.085, 7.89, 16.229], [10.207, 0.572, 23.708], [4.91, 9.324, 21.749], [3.565, 7.541, 20.0], [10.035, 2.401, 19.564], [1.076, 4.067, 22.234], [2.515, 4.066, 23.761], [4.956, 7.572, 23.708], [8.912, 5.817, 23.334], [8.482, 2.323, 18.089], [7.766, 4.067, 23.763], [2.189, 2.317, 21.947], [4.594, 2.092, 19.631], [7.42, 7.796, 18.069], [0.823, 0.721, 19.88], [2.034, 4.201, 17.468], [6.203, 9.445, 18.104], [2.516, 0.566, 23.76], [6.026, 0.523, 20.134], [5.087, 4.706, 14.561], [4.797, 2.518, 15.244], [7.438, 2.318, 21.947], [3.661, 5.816, 23.336], [3.662, 9.316, 23.334], [6.326, 4.069, 22.236], [1.193, 9.276, 18.291], [7.139, 3.879, 18.471], [10.123, 5.772, 19.705], [2.188, 9.317, 21.946], [0.746, 4.028, 20.165], [6.131, 7.607, 19.99], [6.502, 5.79, 18.101], [8.836, 0.67, 20.053], [5.983, 2.206, 18.183], [8.904, 7.351, 19.324], [3.146, 2.817, 18.523], [5.775, 4.052, 20.014], [1.947, 0.835, 17.917], [1.075, 0.567, 22.235], [8.912, 2.318, 23.336], [10.207, 4.072, 23.705], [10.161, 2.324, 21.75], [9.4, 9.784, 15.508], [7.767, 7.567, 23.76], [1.076, 7.567, 22.232], [8.911, 9.317, 23.335], [2.516, 7.566, 23.759], [10.16, 9.326, 21.749], [10.16, 5.826, 21.749], [4.699, 9.223, 19.502], [8.709, 9.553, 18.175], [3.737, 8.575, 17.77], [2.176, 7.409, 18.418], [2.188, 5.816, 21.946], [10.133, 9.387, 19.586], [6.326, 7.567, 22.235], [3.528, 0.385, 19.351], [6.325, 0.567, 22.234], [5.084, 7.241, 15.235], [7.439, 5.816, 21.948], [10.207, 7.572, 23.705], [0.83, 7.53, 20.11], [3.661, 2.316, 23.336], [4.911, 2.323, 21.752], [4.956, 4.071, 23.707], [4.957, 0.569, 23.707], [4.91, 5.826, 21.751], [0.928, 7.435, 15.462], [0.773, 2.554, 17.901], [4.352, 1.269, 15.496], [4.877, 0.271, 14.625], [10.172, 5.416, 14.55], [8.693, 4.288, 19.62], [3.491, 0.811, 16.441], [1.948, 7.031, 16.275], [1.035, 8.821, 15.182], [0.239, 9.86, 15.69], [0.836, 0.409, 16.271], [4.303, 3.811, 15.226], [3.576, 8.799, 15.468], [3.125, 4.086, 15.851], [10.454, 6.756, 14.82], [7.129, 9.757, 15.138], [8.243, 9.081, 15.589], [8.98, 7.335, 12.065], [0.769, 5.75, 18.094], [0.355, 3.153, 12.966]]}, "structure_after_r2SCAN": {"cell_angstrom": [10.5, 10.5, 29.0], "elements": "O Si O Si O O O Si Si Si Si O O O O O O O Si O O O O O O O O Si Si O O O Si Si Si Si O O O O O Si O Si Si O O Si O O O Si Si Si O O Si O O O O O O O O O O Si Si O O Si O O O Hf Hf O O O O Hf Hf O O Hf O O O Hf Hf O Hf O O O O O O Hf Hf Hf O Hf Hf O O O O O O O O O Hf Hf Hf O O O O Hf Hf O O O Hf O O Hf O Hf Hf O Hf O O O O Hf O O O O B O B O B O O O O B O B La O O O B O O La", "tags": "00011100100010000111001100100010110000110000111000011111110011111011111012211122112222122111112111222211121111111112222122222211112121212212222211111111111111111111", "positions_angstrom": [[5.39, 8.342, 5.871], [2.246, 3.444, 5.954], [2.34, 6.485, 7.939], [2.303, 9.143, 11.298], [9.03, 4.808, 10.71], [5.923, 9.275, 12.852], [1.194, 2.421, 5.237], [0.856, 8.887, 6.453], [7.519, 4.436, 10.13], [4.861, 2.137, 6.569], [2.404, 6.354, 6.31], [0.125, 1.775, 7.562], [9.786, 9.12, 10.149], [1.341, 10.381, 6.016], [5.27, 7.155, 8.186], [6.27, 3.005, 6.581], [5.158, 4.375, 8.429], [4.0, 2.575, 10.534], [2.685, 1.669, 10.922], [9.283, 5.162, 13.361], [3.773, 2.955, 5.662], [7.704, 4.504, 8.465], [0.356, 4.765, 15.047], [4.862, 6.895, 12.931], [3.962, 6.274, 5.941], [1.108, 8.76, 8.05], [2.487, 8.054, 10.128], [6.443, 4.4, 7.434], [5.823, 9.786, 6.484], [7.312, 9.922, 5.895], [7.758, 0.271, 10.396], [1.628, 7.661, 5.714], [8.177, 6.014, 12.448], [8.355, 0.783, 11.837], [0.986, 2.712, 8.542], [5.941, 8.342, 9.042], [6.418, 5.698, 6.442], [5.719, 9.681, 8.113], [2.835, 0.047, 10.737], [0.885, 8.891, 12.04], [4.353, 1.982, 8.12], [0.433, 1.247, 6.058], [5.031, 0.62, 6.011], [8.786, 10.09, 6.448], [9.794, 8.72, 11.724], [5.243, 8.298, 10.522], [3.408, 8.817, 12.461], [1.553, 7.498, 8.952], [9.752, 8.802, 6.185], [9.444, 0.815, 5.596], [1.853, 4.984, 5.619], [5.754, 6.527, 14.265], [0.122, 5.059, 10.297], [4.915, 8.28, 12.086], [8.959, 9.882, 12.49], [2.303, 1.954, 12.44], [6.282, 10.644, 13.649], [6.472, 3.131, 10.151], [0.121, 3.906, 9.189], [8.699, 10.322, 8.063], [7.526, 8.286, 9.283], [6.979, 5.455, 11.375], [7.249, 6.492, 13.737], [0.398, 6.543, 9.632], [1.567, 1.932, 9.794], [2.088, 3.343, 7.553], [1.006, 4.732, 11.569], [8.433, 9.638, 9.458], [4.994, 2.977, 9.335], [9.419, 1.945, 11.892], [7.034, 1.188, 12.723], [5.295, 6.881, 6.584], [2.944, 6.002, 17.812], [7.287, 1.035, 23.057], [6.959, 9.785, 21.243], [4.511, 6.457, 18.955], [7.003, 1.051, 17.881], [8.238, 8.286, 15.625], [9.728, 1.04, 23.006], [4.43, 9.791, 21.047], [3.12, 8.009, 19.353], [9.593, 2.866, 18.832], [0.596, 4.535, 21.532], [2.036, 4.534, 23.058], [4.477, 8.039, 23.005], [8.433, 6.285, 22.632], [8.047, 2.761, 17.331], [7.287, 4.535, 23.061], [1.71, 2.785, 21.244], [4.166, 2.564, 18.948], [6.942, 8.23, 17.12], [0.377, 1.163, 19.201], [1.62, 4.725, 16.758], [5.698, 9.882, 17.363], [2.037, 1.034, 23.058], [5.59, 0.976, 19.427], [5.275, 5.111, 14.903], [4.657, 2.889, 14.68], [6.959, 2.786, 21.245], [3.181, 6.284, 22.633], [3.182, 9.783, 22.632], [5.846, 4.536, 21.533], [0.67, 9.745, 17.534], [6.702, 4.323, 17.73], [9.594, 6.262, 18.996], [1.709, 9.785, 21.244], [0.277, 4.496, 19.458], [5.668, 8.106, 19.32], [6.133, 6.234, 17.546], [8.382, 1.135, 19.306], [5.539, 2.661, 17.493], [8.361, 7.729, 18.516], [2.703, 3.243, 17.846], [5.336, 4.49, 19.323], [1.612, 1.32, 17.299], [0.596, 1.035, 21.533], [8.433, 2.785, 22.634], [9.728, 4.54, 23.002], [9.682, 2.792, 21.048], [9.428, 10.335, 15.055], [7.288, 8.035, 23.058], [0.597, 8.035, 21.53], [8.432, 9.785, 22.633], [2.037, 8.033, 23.056], [9.681, 9.794, 21.046], [9.68, 6.294, 21.047], [4.292, 9.696, 18.866], [8.222, 9.992, 17.467], [3.188, 9.156, 17.195], [1.736, 7.866, 17.85], [1.709, 6.284, 21.244], [9.645, 9.852, 18.857], [5.846, 8.035, 21.532], [3.089, 0.868, 18.752], [5.846, 1.034, 21.532], [5.494, 7.681, 15.398], [6.96, 6.284, 21.246], [9.728, 8.04, 23.003], [0.318, 8.026, 19.425], [3.182, 2.784, 22.634], [4.432, 2.791, 21.05], [4.477, 4.539, 23.005], [4.478, 1.036, 23.004], [4.43, 6.294, 21.048], [0.9, 7.756, 14.935], [0.362, 2.954, 17.21], [4.221, 1.654, 15.009], [4.832, 0.637, 14.21], [10.197, 5.662, 14.291], [8.246, 4.692, 18.909], [3.386, 1.186, 15.942], [1.902, 7.274, 15.713], [1.003, 9.15, 14.772], [0.274, 10.295, 15.117], [0.922, 0.972, 15.364], [4.252, 4.169, 14.985], [3.615, 9.191, 15.065], [3.008, 4.447, 15.338], [10.459, 7.028, 14.286], [7.114, 10.274, 14.98], [8.325, 9.558, 15.205], [9.004, 7.323, 11.906], [0.347, 6.264, 17.456], [0.494, 3.096, 13.074]]}, "run_times": ["melt and quench of 2 cells with the learned potential PET-MAD, 64 runs (164 atoms): 2,804 to 8,060 s each on 4 vCPUs (AMD EPYC, Intel Xeon).", "r²SCAN relaxation, 128 runs (164 atoms): 140 to 1,223 s each on 16 vCPUs (AMD EPYC, Intel Xeon).", "HSE06 single point, 4 runs (164 atoms): 433 to 554 s each on 16 vCPUs (AMD EPYC)."]}